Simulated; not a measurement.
{"formula": "CdSnO3", "space_group": "Pnma", "property": "effective masses", "method": {"name": "r²SCAN without spin–orbit coupling or phonons, as the bare bands' conductivity masses, averaged over each edge's carriers at 300 K", "program": "The DFT code and BoltzTraP2 26.3.1", "known_error": "In our tests against HSE06 with spin–orbit coupling, r²SCAN's mean masses were 8% off for the electrons of 12 semiconductors and 13% off for the holes of nine, which were mostly too light."}, "notes": ["A carrier's mass is the harmonic mean over directions.", "The distance to the next band is the least at one k-point, among the states within 0.1 eV of the edge.", "The remaining notes are on the crystal's structure and ground state.", "A real form can lie above another if it is made at high pressure or temperature. DFT can also misrank two forms, as r²SCAN puts rutile above anatase, and hcp Co above bcc.", "The gap of an oxide of Zn, Cd, In or tetravalent Sn in r²SCAN is often half the real one."], "values": {"electron_mass_mₑ": 0.2, "electron_masses_by_direction_mₑ": {"along b": 0.19, "along a": 0.2, "along c": 0.2}, "electron_density_of_states_mass_mₑ": 0.2, "effective_density_of_conduction_states_at_300_K_per_cm3": 2.2e+18, "conduction_bottom_at": "Γ", "distance_to_the_next_conduction_band_eV": 3.61, "hole_mass_mₑ": 2.6, "hole_masses_by_direction_mₑ": {"along c": 1.6, "along a": 3.1, "along b": 4.5}, "hole_density_of_states_mass_mₑ": 2.8, "effective_density_of_valence_states_at_300_K_per_cm3": 1.2e+20, "valence_top_at": "Γ", "distance_to_the_next_valence_band_eV": 0.0}, "structure": {"cell": {"a": 5.6, "b": 7.904, "c": 5.476}, "sites": [["Cd", "4c", 0.0462, 0.25, 0.4883], ["Sn", "4a", 0, 0, 0], ["O", "4c", 0.4497, 0.25, 0.6124], ["O", "8d", 0.1976, 0.5602, 0.6942]], "relaxed_in": "r²SCAN", "starting_structure": "a calculated one from the Materials Project"}, "ground_state": {"method": "r²SCAN", "program": "dft", "energy_above_hull_meV_per_atom": 9, "magnetic_order": "none"}, "notes_on_the_results": {"notes": ["The remaining notes are on the crystal's structure and ground state.", "Another structure of this formula, one from the Materials Project in space group R-3, lies 8 meV per atom below the crystal."]}, "run_times": {"this_property": ["r²SCAN single point with band energies, 6 runs (20 atoms, 36 k-points): from 6 s (bands at 50 k-points) to 21 s (bands at 320 k-points) on 16 vCPUs (AMD EPYC), summing to 92 s.", "BoltzTraP2, band interpolation and Boltzmann transport (20 atoms, 7 bands, 553 irreducible k-points): 16 s on 4 vCPUs (AMD EPYC).", "Together these used 26 vCPU-minutes."]}}